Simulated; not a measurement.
{"formula": "LiI", "space_group": "Fm-3m", "property": "the electronic and static permittivities, Born charges and optical vibrations at Γ", "method": {"name": "the dielectric response, starting from the crystal as relaxed in B3LYP", "program": "our DFT code", "run_in": "B3LYP", "as_run": ["Our DFT code calculated the response to a field and the vibrations at Γ by perturbation theory in B3LYP, for the relaxed crystal."], "by_quantity": ["birefringence: B3LYP, of the electrons alone, at long wavelengths; in size", "refractive index: B3LYP, of the electrons alone, at long wavelengths"], "in_general": "Perturbation theory gives the electronic permittivity and, except in most magnets, the Born charges. Where it can't take the ground state's functional, another stands in. Harmonic vibrations give the ions' part. Against measurements, r²SCAN's electronic permittivity was typically 5% off (HSE06's 2%), at worst 31% high or 66% low, and the top frequency 3%. Across 120 crystals, r²SCAN's static permittivity was typically 4% off below 20, and 21% above. Our DFT code gives the electrons' response and force constants. A repeat uses VASP. Our own scripts take slopes where runs give only forces or Berry phases, impose symmetry and sum rules, find the modes, and apply Gonze and Lee's formulas."}, "notes": ["Our DFT code calculated the response to a field and the vibrations at Γ by perturbation theory in B3LYP, for the relaxed crystal."], "caution": "Some of these results are doubtful; see the notes after them.", "values": {"electronic_permittivity": 3.64, "static_permittivity": null, "refractive_index": 1.907, "birefringence": 0, "lowest_optical_vibration_at_Γ_in_cm⁻¹": 28, "highest_vibration_at_Γ_without_the_longitudinal_shift_in_cm⁻¹": 28, "highest_vibration_at_Γ_with_the_longitudinal_shift_in_cm⁻¹": 256}, "structure": {"cell": {"a": 6.124}, "sites": [["Li", "4a", 0, 0, 0], ["I", "4b", 0.5, 0.5, 0.5]], "relaxed_in": "B3LYP", "starting_structure": "a measured one from the Crystallography Open Database"}, "notes_on_the_results": {"notes": ["Electronic permittivity ε∞, with the ions held: 3.64. Well below the gap and above the vibrations, the mean gives a refractive index of 1.907.", "Born charges in e, as means over directions: Li +1.34, I −1.34.", "The static permittivity is too unsure to count as a result. A polar vibration, at 28 cm⁻¹, is too near zero to tell whether the crystal would distort, since for such a vibration a real frequency under 51 cm⁻¹ can't be told from an imaginary one. As calculated, the static permittivity would be 308.", "Optical vibrations at Γ, without the longitudinal shift, in cm⁻¹: 28* (×3). Those marked * are infrared-active. With the field that a long polar wave brings, the highest frequency in any direction is 256 cm⁻¹."], "on_the_method": {"caveats": ["The static permittivity is too unsure to count as a result. A polar vibration, at 28 cm⁻¹, is too near zero to tell whether the crystal would distort, since for such a vibration a real frequency under 51 cm⁻¹ can't be told from an imaginary one."]}}, "run_times": {"this_calculation": ["Our DFT code, B3LYP DFPT Γ-point phonons with their ground state (2 atoms, 6×6×6 k-mesh): 18 s on 16 vCPUs (Intel Xeon).", "Our DFT code, B3LYP single point (2 atoms, 4×4×4 k-mesh): 2 s on 16 vCPUs (Intel Xeon).", "Our DFT code, B3LYP DFPT permittivity and Born charges with their ground state, 2 runs (2 atoms): 8 s (4×4×4 k-mesh) and 13 s (6×6×6 k-mesh) on 16 vCPUs (Intel Xeon).", "Together these used 11 vCPU-minutes."]}}